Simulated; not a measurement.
{"formula": "In3Zr3TiSe8", "space_group": "R-3m", "property": "magnetic ground state among collinear orders", "method": {"name": "r²SCAN+rVV10", "program": "dft", "known_error": "On metals with no moment on V to Ni or in an f shell in our tests, it told rightly whether a magnet has a net moment or is an antiferromagnet in 4 of 7, gave moments to 7 of 18 that have no magnetic order, and made weak magnets' moments several times too large. Its competing phases and elements may have used any of our builds. Put on one zero, their energies agreed within 0.13 meV per atom in nine of ten, but about one magnetic run in fifty ended in another state."}, "notes": ["The moments are spins alone, and a site's is that within a sphere whose radius is about 0.4 of its atom's shortest bond.", "Without a U, r²SCAN+rVV10 can turn an insulating sulfide or selenide with moments into a metal, as r²SCAN did GaV₄S₈ in our tests, though most such metals had no gap in HSE06 either.", "r²SCAN+rVV10 can give a metal moments that are too large, or that the real one lacks, and can choose the wrong order."], "caution": "Some of these results are doubtful; see the notes after them.", "values": {"magnetic_order": "antiferromagnetic", "kind_of_order_is_decided_in_this_method": true, "net_moment_μB_per_formula_unit": 0.0, "site_moments_μB": {"Zr": [0.08, -0.08, 0.0], "Ti": [0.91, -0.91]}, "list_of_orders": [{"order": "the ground state's order (spins opposed in 2/3 of the Ti–Ti pairs at 7.48 Å and 2/3 at 8.95 Å)", "energy_meV_per_magnetic_atom": -7.9}, {"order": "spins opposed in none of the Ti–Ti pairs at 7.48 Å and all at 8.95 Å", "energy_meV_per_magnetic_atom": -4.8}, {"order": "parallel spins", "energy_meV_per_magnetic_atom": 0}, {"order": "spins opposed in 2/3 of the Ti–Ti pairs at 7.48 Å and 1/3 at 8.95 Å", "energy_meV_per_magnetic_atom": 3.8}]}, "structure": {"cell": {"a": 7.489, "c": 23.472}, "sites": [["In", "9d", 0.5, 0, 0.5], ["Zr", "9e", 0.5, 0, 0], ["Ti", "3a", 0, 0, 0], ["Se", "6c", 0, 0, 0.2636], ["Se", "18h", 0.1639, 0.8361, 0.0681]], "relaxed_in": "r²SCAN+rVV10", "starting_structure": "a calculated one from the Alexandria database"}, "ground_state": {"method": "r²SCAN+rVV10", "program": "dft", "energy_above_hull_meV_per_atom": 68}, "notes_on_the_results": {"notes": ["By their coarse meshes of k-points, the list's energies can be several meV off.", "Spins are opposed in 2/3 of the Ti–Ti pairs at 7.49 Å and in 2/3 at 8.94 Å. The spins form alternating (012) layers, 5.7 Å apart. With its spins parallel, the net moment is 0.78 μB per formula unit, which counts the spin outside the spheres too.", "This is the lowest state found from seven collinear starts. The list's distances and energies, per Ti, are from rougher runs with fewer k-points, on the structure relaxed from parallel spins. With the two compared states relaxed and with the full k-points, this state lies 13.5 meV per Ti below parallel spins. The list leaves out the state without moments, which lies at +94."]}}